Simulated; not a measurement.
{"property": "hyperfine couplings of a paramagnetic defect, as ESR and ENDOR would see them", "host": "4H-SiC", "formula": "SiC", "defect": "C on a site of Si next to Si on a site of C", "symbol": "C_Si–Si_C", "charge": 1, "spin_S": "1/2", "lies_on": "the hexagonal site of C and the quasi-cubic site of Si", "method": "Every coupling is calculated by DFT, and not measured, in the plane-wave PAW program VASP 6.6.1 (a patched build), with the tensors as in Szász, Hornos, Marsman and Gali (Phys. Rev. B 88, 075202). Each is under its method's name: the screened hybrid HSE06; DD-PBE0, an unscreened hybrid with a share of 1/ε∞ = 0.151 of exact exchange (with ε∞ from r²SCAN in our DFT code); the meta-GGA r²SCAN; or the GGA PBEsol. With less exact exchange a trapped carrier tends to spread further. The cell has 160 sites, on r²SCAN's lattice from our DFT code, with the Γ point alone, a cutoff of 400 eV and the PAW files C and Si_GW. The starting structure and the spin came from an earlier search over sites, shapes and spins, in r²SCAN and HSE06 in our DFT code. HSE06 relaxed it at that spin, aiming at forces under 0.05 eV/Å. Each method was then made self-consistent at that one structure and spin, from HSE06's orbitals. To show the one k-point's error, which is probably smaller in the hybrids, PBEsol was also run on a 2×2×2 Monkhorst–Pack mesh. The contact term includes VASP's perturbative term for the core's polarisation at C, which VASP finds with a GGA's potential in every method. It leaves out the frozen core's polarisation at Si. The calculation is scalar-relativistic, with no spin–orbit coupling, and so has no g shift and no orbital term. It has no vibrations either. Nuclear spins, moments and abundances are from EasySpin's table, after Stone (IAEA INDC(NDS)-0658 and 0650).", "lab_check": "For nuclei other than transition-metal guests' own, the method passed its check against 73 measured couplings of 45 centres: HSE06's median error in a coupling's size was 7%, with 65 within 30%. DD-PBE0's was 7%, r²SCAN's 10% and PBEsol's 19%. HSE06's median error in 16 measured quadrupole couplings' sizes was 8%, and 58 of 71 centres had the point group of their source's model. Signs weren't checked, and many of the measured values were read from abstracts or from others' tables. Another 8 measured centres have no finished calculation.", "known_error": "In tests in HSE06 on a few centres, the largest coupling of the atom with the most spin changed by up to 7% in a cell twice as large (5 centres, in SiC, AlN, Si₃N₄ and HfO₂), by up to 3% with a higher cutoff and finer grids (9 centres), and by under 1% when relaxed further (10). In the first two of those tests, weaker couplings changed by up to 11% and 6%. All of those were at the Γ point. For five more centres in smaller cells of InGaZnO₄, In₂O₃ and ZnO, three of them at a mean-value point, the higher cutoff and finer grids changed none by over 4%. In narrower gaps the spin reaches further, and the errors are larger: for Se⁺ in Si, in PBEsol, 512 sites on a mesh changed the nearest Si's coupling by about 20%, and a weaker one by over a factor of two. Each PAW file was tested on a few small radicals or free ions, against all-electron X2C in PySCF in the same functional, with the coupling's operator by our own code. Each isotope below has VASP's error in a for the worst test with s-like spin, and for the worst with pure p or d spin, whose a comes from polarisation alone, where there was such a test. Those errors are percentages of the all-electron HSE06 value, and a positive one lies on the side away from zero. With p or d spin, much of r²SCAN's and PBEsol's difference from HSE06 in a is this error in the core's treatment, so b and the atoms' spins compare the functionals more fairly. The field gradients weren't tested in that way. Quadrupole couplings of B, Zn, Ga, Ge and In may be somewhat off. Searching 61 defects again, with three times the random moves, found a lower state at 7 of their 183 stable charges (4%).", "definitions": "Couplings are for H = S·A·I, with the state's whole spin S, and include the sign of the isotope's magnetic moment. The isotropic part a is the contact term. The axial part b is half of the dipolar principal value of largest size, so an axial tensor has a + 2b along its axis and a − b across it. At g = 2, 28.0 MHz splits a line by 1 mT. Vzz is the electric field gradient's principal value of largest size, and η is |Vxx − Vyy|/|Vzz|. In the methods other than HSE06, b and Vzz are from the principal values whose axes lie nearest to HSE06's. An atom's spin is the net spin, in electrons, of all the space that is nearer to it than to any other atom, so a vacancy's is shared among its neighbours. The parts by angular momentum are those within its PAW sphere, which misses much of a diffuse orbital and can take in some of a neighbour's. Places are in Å from the defect's middle. They and the axes are in the Cartesian frame of the primitive cell below. A small v is a vacancy.", "structure_in_HSE06": {"in_words": "One Si lies 0.32 Å from a 4-fold site of C, with 1 C at 1.84 Å and 3 Si at 2.21 to 2.27 Å. One C lies on a 4-fold site of Si, with 3 C at 1.64 to 1.65 Å and 1 Si at 1.84 Å. Those two atoms are 1.84 Å apart.", "atoms_as_element_x_y_z_spin": ["Si 0.74 0.42 -0.33 0.27", "C -0.74 -0.42 0.33 0.00", "C -0.59 -0.34 1.96 0.00", "C -1.98 0.46 -0.31 0.01", "C -0.59 -1.93 -0.31 0.01", "Si 0.98 0.57 -2.53 0.00", "Si 2.74 -0.38 0.34 0.10", "Si 1.04 2.57 0.34 0.10"]}, "spin_on_all_atoms_by_element": {"HSE06": {"C": 0.47, "Si": 0.53}, "DD-PBE0": {"C": 0.49, "Si": 0.51}, "r²SCAN": {"C": 0.52, "Si": 0.48}, "PBEsol": {"C": 0.53, "Si": 0.47}, "PBEsol on the mesh": {"C": 0.51, "Si": 0.49}}, "isotopes": {"²⁹Si": {"I": "1/2", "γ/2π_MHz/T": -8.465, "natural_abundance_percent": 4.6832, "tests_on_radicals": {"with s-like spin": {"all_electron_a_in_HSE06_MHz": -416, "VASP's_error_percent": {"HSE06": 1, "r²SCAN": -5, "PBEsol": 2}}, "with pure p spin": {"all_electron_a_in_HSE06_MHz": -145, "VASP's_error_percent": {"HSE06": 3, "r²SCAN": -15, "PBEsol": 8}}, "VASP's_error_in_b_in_HSE06_percent": -1}}, "¹³C": {"I": "1/2", "γ/2π_MHz/T": 10.708, "natural_abundance_percent": 1.07, "tests_on_radicals": {"with s-like spin": {"all_electron_a_in_HSE06_MHz": 288, "VASP's_error_percent": {"HSE06": 1, "r²SCAN": 9, "PBEsol": 5}}, "with pure p spin": {"all_electron_a_in_HSE06_MHz": 83.2, "VASP's_error_percent": {"HSE06": 5, "r²SCAN": 40, "PBEsol": 19}}, "VASP's_error_in_b_in_HSE06_percent": 3}}}, "about_the_shells": "No symmetry was imposed on the runs. The approximate point group has those of the crystal's operations that keep the nearby atoms within 0.07 Å (0.2 Å in a flexible network, if its bonds match), and the main spins and their couplings within 15%, in HSE06 or on a mesh if one was run. Spins and tensors are averaged over it, since the supercell and its k-point often have less symmetry than the defect. Where they split like nuclei by more than that, the group found is too low. A shell is the nuclei of one element that lie about as far from the defect's middle and whose principal values match within about 5% of the largest, by symmetry or by chance. Its values are their mean, and its place, neighbours and axis are those of one of them. Only the defect's own atoms, those with the most spin and the most strongly coupled are given, and none that lies nearly as close to the defect's image in the next cell. The values are for one frozen structure, whose spin can be gathered on fewer atoms than ESR finds. A real centre that hops or tunnels between like distortions shows their average, and one on another of the host's sites may differ.", "approximate_point_group": "Cs", "shells": [{"nucleus": "²⁹Si", "count": 1, "role": "the defect's own and the one with the most spin in HSE06", "place_Å": "0.74 0.42 -0.33", "neighbours": "1 C at 1.84 Å and 3 Si at 2.21 to 2.27 Å", "spin_on_each_atom": {"HSE06": 0.271, "DD-PBE0": 0.257, "r²SCAN": 0.252, "PBEsol": 0.223, "PBEsol on the mesh": 0.226}, "spin_in_its_sphere_in_HSE06": {"s": 0.004, "p": 0.135, "d": 0.011}, "isotropic_a_MHz": {"DD-PBE0": -15.0, "r²SCAN": -43.9}, "axial_b_MHz": {"HSE06": -44.8, "DD-PBE0": -42.6, "r²SCAN": -41.3, "PBEsol": -36.4, "PBEsol on the mesh": -34.9}, "principal_values_in_HSE06_MHz": [-104, 32.4, 29.2], "axis_of_b_in_HSE06": "-0.50 0.87 0.00"}, {"nucleus": "¹³C", "count": 1, "role": "the defect's own", "place_Å": "-0.74 -0.42 0.33", "from_the_nearest_atom_with_the_most_spin_Å": 1.84, "neighbours": "3 C at 1.64 to 1.65 Å and 1 Si at 1.84 Å", "spin_on_each_atom": {"HSE06": 0.0, "DD-PBE0": 0.001, "r²SCAN": -0.001, "PBEsol": 0.003, "PBEsol on the mesh": 0.004}, "spin_in_its_sphere_in_HSE06": {"s": -0.001, "p": -0.002}, "isotropic_a_MHz": {"HSE06": -5.34, "DD-PBE0": -4.82, "r²SCAN": -3.46, "PBEsol": -4.06, "PBEsol on the mesh": -3.76}, "core's_part_of_a_in_HSE06_MHz": 0.38, "axial_b_MHz": {"HSE06": 0.76, "DD-PBE0": 0.77, "r²SCAN": 0.8, "PBEsol": 0.75, "PBEsol on the mesh": 0.68}, "principal_values_in_HSE06_MHz": [-6.31, -5.89, -3.81], "axis_of_b_in_HSE06": "-0.50 0.87 0.00"}, {"nucleus": "¹³C", "count": 2, "place_Å": "2.56 -2.09 -0.40", "from_the_nearest_atom_with_the_most_spin_Å": 3.11, "neighbours": "4 Si at 1.87 to 1.91 Å", "spin_on_each_atom": {"HSE06": 0.113, "DD-PBE0": 0.111, "r²SCAN": 0.111, "PBEsol": 0.102, "PBEsol on the mesh": 0.086}, "spin_in_its_sphere_in_HSE06": {"s": 0.005, "p": 0.068}, "isotropic_a_MHz": {"HSE06": 18.7, "DD-PBE0": 16.1, "r²SCAN": 26.7, "PBEsol": 11.9, "PBEsol on the mesh": 14.8}, "core's_part_of_a_in_HSE06_MHz": -14.2, "axial_b_MHz": {"HSE06": 12.5, "DD-PBE0": 12.2, "r²SCAN": 12.5, "PBEsol": 11.0, "PBEsol on the mesh": 8.79}, "principal_values_in_HSE06_MHz": [43.7, 6.32, 6.11], "axis_of_b_in_HSE06": "-0.50 0.87 0.01"}, {"nucleus": "²⁹Si", "count": 2, "place_Å": "2.74 -0.38 0.34", "from_the_nearest_atom_with_the_most_spin_Å": 2.26, "neighbours": "3 C at 1.85 to 1.87 Å and 1 Si at 2.26 Å", "spin_on_each_atom": {"HSE06": 0.1, "DD-PBE0": 0.094, "r²SCAN": 0.086, "PBEsol": 0.081, "PBEsol on the mesh": 0.082}, "spin_in_its_sphere_in_HSE06": {"s": 0.002, "p": 0.046, "d": 0.013}, "isotropic_a_MHz": {"HSE06": -7.0, "DD-PBE0": -6.8, "r²SCAN": -12.7, "PBEsol": -10.7, "PBEsol on the mesh": -12.9}, "axial_b_MHz": {"HSE06": -17.1, "DD-PBE0": -15.9, "r²SCAN": -14.6, "PBEsol": -12.9, "PBEsol on the mesh": -12.8}, "principal_values_in_HSE06_MHz": [-41.3, 10.9, 9.35], "axis_of_b_in_HSE06": "0.79 -0.56 0.26"}, {"nucleus": "²⁹Si", "count": 2, "caution": "Some of these results are doubtful; see the notes after them.", "place_Å": "-0.52 5.06 0.24", "from_the_nearest_atom_with_the_most_spin_Å": 4.84, "neighbours": "4 C at 1.88 to 1.90 Å", "spin_on_each_atom": {"HSE06": 0.017, "DD-PBE0": 0.017, "r²SCAN": 0.016, "PBEsol": 0.017, "PBEsol on the mesh": 0.019}, "spin_in_its_sphere_in_HSE06": {"s": -0.001, "p": 0.01, "d": 0.006}, "isotropic_a_MHz": {"HSE06": 8.07, "DD-PBE0": 6.86, "r²SCAN": 4.53, "PBEsol": 2.83, "PBEsol on the mesh": -10.1}, "axial_b_MHz": {"HSE06": -4.38, "DD-PBE0": -4.31, "r²SCAN": -4.11, "PBEsol": -3.92, "PBEsol on the mesh": -3.1}, "principal_values_in_HSE06_MHz": [12.7, 12.2, -0.68], "axis_of_b_in_HSE06": "-0.25 0.95 0.20", "notes_on_the_results": {"caution": ["Between the one k-point and the mesh, PBEsol differs by over a third in this shell's largest hyperfine coupling, so every method is rough there."]}}, {"nucleus": "²⁹Si", "count": 1, "place_Å": "0.98 0.57 -2.53", "from_the_nearest_atom_with_the_most_spin_Å": 2.21, "neighbours": "3 C at 1.86 to 1.87 Å and 1 Si at 2.21 Å", "spin_on_each_atom": {"HSE06": 0.002, "DD-PBE0": 0.002, "r²SCAN": 0.0, "PBEsol": 0.004, "PBEsol on the mesh": 0.005}, "spin_in_its_sphere_in_HSE06": {"s": -0.001, "p": -0.003, "d": 0.003}, "isotropic_a_MHz": {"HSE06": 10.1, "DD-PBE0": 9.3, "r²SCAN": 11.2, "PBEsol": 7.19, "PBEsol on the mesh": 7.4}, "axial_b_MHz": {"HSE06": 0.51, "DD-PBE0": 0.49, "r²SCAN": 0.75, "PBEsol": 0.45, "PBEsol on the mesh": 0.41}, "principal_values_in_HSE06_MHz": [11.1, 9.76, 9.46], "axis_of_b_in_HSE06": "-0.15 -0.08 0.99"}, {"nucleus": "¹³C", "count": 2, "place_Å": "2.58 -0.31 2.18", "from_the_nearest_atom_with_the_most_spin_Å": 3.2, "neighbours": "4 Si at 1.85 to 1.90 Å", "spin_on_each_atom": {"HSE06": 0.025, "DD-PBE0": 0.026, "r²SCAN": 0.026, "PBEsol": 0.026, "PBEsol on the mesh": 0.028}, "spin_in_its_sphere_in_HSE06": {"s": 0.001, "p": 0.015}, "isotropic_a_MHz": {"HSE06": 4.59, "DD-PBE0": 4.16, "r²SCAN": 6.43, "PBEsol": 3.61, "PBEsol on the mesh": 3.9}, "core's_part_of_a_in_HSE06_MHz": -3.09, "axial_b_MHz": {"HSE06": 3.01, "DD-PBE0": 3.05, "r²SCAN": 3.21, "PBEsol": 2.99, "PBEsol on the mesh": 3.15}, "principal_values_in_HSE06_MHz": [10.6, 1.78, 1.37], "axis_of_b_in_HSE06": "0.67 -0.49 0.56"}, {"nucleus": "¹³C", "count": 2, "place_Å": "-0.59 -1.93 -0.31", "from_the_nearest_atom_with_the_most_spin_Å": 2.71, "neighbours": "1 C at 1.65 Å and 3 Si at 1.90 to 1.96 Å", "spin_on_each_atom": {"HSE06": 0.011, "DD-PBE0": 0.011, "r²SCAN": 0.012, "PBEsol": 0.012, "PBEsol on the mesh": 0.015}, "spin_in_its_sphere_in_HSE06": {"s": 0.001, "p": 0.006}, "isotropic_a_MHz": {"HSE06": 3.92, "DD-PBE0": 3.81, "r²SCAN": 5.5, "PBEsol": 3.73, "PBEsol on the mesh": 5.01}, "core's_part_of_a_in_HSE06_MHz": -1.31, "axial_b_MHz": {"HSE06": 1.36, "DD-PBE0": 1.38, "r²SCAN": 1.45, "PBEsol": 1.37, "PBEsol on the mesh": 1.4}, "principal_values_in_HSE06_MHz": [6.65, 2.76, 2.36], "axis_of_b_in_HSE06": "0.06 1.00 0.02"}], "agreement_between_methods": {"about": "Each is against HSE06. The overlap is 1 − Σ|s − s′|/Σ(|s| + |s′|) over all atoms, and is 1 where their spins are the same. The counts and the mean are over the shells above that have a principal value of 5 MHz or more in HSE06, and the mean is of the changes' sizes, in the principal value whose axis lies nearest to that of HSE06's largest.", "DD-PBE0": {"overlap_of_the_atoms'_spins": 0.97, "shells_with_the_same_sign_of_a": "8 of 8", "same_strongest_shell": true, "mean_change_in_the_largest_principal_value_percent": 6}, "r²SCAN": {"overlap_of_the_atoms'_spins": 0.94, "shells_with_the_same_sign_of_a": "8 of 8", "same_strongest_shell": true, "mean_change_in_the_largest_principal_value_percent": 20}, "PBEsol": {"overlap_of_the_atoms'_spins": 0.89, "shells_with_the_same_sign_of_a": "8 of 8", "same_strongest_shell": true, "mean_change_in_the_largest_principal_value_percent": 18}}, "host_crystal": {"space_group": "P6_3mc", "primitive_cell_Å": ["3.0779 0.0000 0.0000", "-1.5390 2.6655 0.0000", "0.0000 0.0000 10.0772"], "supercell_matrix": [[0, 4, 0], [2, -1, -1], [-5, -2, 0]], "nearest_image_Å": 12.3}, "run_times": ["a rough start in PBEsol or PBEsol+U, an HSE06 relaxation, and the couplings in HSE06 and then in the three other methods, and in PBEsol on a mesh, in VASP (160 atoms): 2,471 s on 16 vCPUs (AMD EPYC)."]}